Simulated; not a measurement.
{"material": "amorphous SiO₂/largely crystalline HfO₂ with an oxide layer of 75% Sm and 25% P", "family": "dipole layers between amorphous silica and largely crystalline hafnia", "design": {"dopant": "Sm", "codopant": "P", "share": 25}, "added_cations_1e14_per_cm2": {"P": 1.81, "Sm": 5.44}, "method": "Learned potentials made this structure. NEP89 quenched the two films, and PET-MAD relaxed them, and then, with every mass set to 25 u, melted the middle of the stack at 5000 K, held it at 3200 K for 4.5 ps, cooled it to 1400 K in 9 ps and then to 100 K, and relaxed it. r²SCAN in our DFT code at 500 eV (PAW, Γ point, dipole correction) then relaxed it for up to 12 steps, towards 0.12 eV/Å. Atoms tagged 0 stayed where the potentials put them, and those tagged 2 moved as one body. The undoped stacks' and crystalline oxides' values were calculated beforehand in our DFT code, with the same PAW files. A threshold shift is the vacuum step of a blank, which is the same stack with a layer of HfO₂, less this stack's. The learned potential is poor for open 4f shells, so it melted Y in place of Sm, and only the DFT relaxation tells the two apart. There Sm is trivalent, with its 4f electrons held in the core, so their levels are left out of the gap. In trials with P alone, no chain of bonds joined the silica to the hafnia in 3 of 16 cells. The shift of such a cell is that of two separate faces with the oxide between them, and not of a bonded gate stack.", "check_against_measurements": "This method missed its check: for six elements, differences between mean shifts were 0.32 V off, where 0.25 was allowed and predicting no change gives 0.44. That supports a large change's direction, and not its size. The other quantities are unchecked. No measured shift was compared for P. No measured shift was compared for Sm.", "limits": "There is no silicon channel, gate metal or fixed charge, and the layer was put at the interface by hand. The potentials have no explicit long-range electrostatics. PET-MAD's energies favour large dipoles more than r²SCAN's do, so it probably exaggerates differences between layers. The slab's free faces can set its gap. The melt's height is fixed by an assumed volume for each oxide, which the added thickness mostly repeats.", "note": "This is one small glass. Its step scatters from glass to glass by 0.6 to 1.2 V, depending on the layer, so only the mean of many is a prediction. A state's shares are as our DFT code divides it among the atoms, and another division would give other shares.", "caution": "Some of these results are doubtful; see the notes after them.", "zero_of_the_shifts": "The blank only adds HfO₂ to HfO₂, which should shift nothing, yet its vacuum step lies 0.26 ± 0.05 V from that of the stack with no layer, for an unknown cause. So the zero of these shifts is unsure by about that much, and those from the blank were mostly more negative than the measured ones.", "threshold_shift_of_all_cells_V": {"mean": -0.531, "standard_error": 0.08, "cells": 126, "mean_from_the_stack_with_no_layer": -0.278}, "r2SCAN": {"vacuum_step_hafnia_less_silica_eV": 0.894, "slab_gap_eV": 3.138, "highest_filled_state_shares": {"O": 0.96, "Si": 0.0, "Hf": 0.04, "Sm": 0.0, "P": 0.0}, "lowest_empty_state_shares": {"O": 0.67, "Si": 0.3, "Hf": 0.01, "Sm": 0.03, "P": 0.0}, "threshold_shift_V": -1.845, "largest_force_left_eV_per_angstrom": 0.054, "dopants": {"P": {"effective_coordination_number": 3.91, "oxygen_bond_angstrom": 1.535, "share_of_its_oxygens_on_Si": 0.25, "share_of_its_oxygens_on_Hf": 0.38}, "Sm": {"effective_coordination_number": 5.31, "oxygen_bond_angstrom": 2.316, "share_of_its_oxygens_on_Si": 0.45, "share_of_its_oxygens_on_Hf": 0.36}}, "Si_O_Si_bridges": 43, "oxygens_on_one_Si": 10, "O_O_bonds": 0}, "structure_from_the_learned_potentials": {"cell_angstrom": [10.5, 10.5, 29.0], "elements": "O O O O Si O O Si O O O Si O O Si O O Si O O O O O O O O O O Si O Si O Si O O Si O Si O O O O Si O Si O O Si O O Si Si Si O O Si O O O O O Si Si O Si Si O Si Si Si O O O O O O O O O O Hf Hf Hf Hf Hf O Hf O O Hf Hf O O O O O O O O Hf O O O Hf Hf O Hf O O Hf Hf O Hf O O Hf O O O O O O Hf O O Hf Hf Hf O O Hf Hf Hf O Hf O O O O O O O O O O O Sm O O Sm O O O Sm Sm P P O O O Sm O O O Sm O", "tags": "0100001010110000100011001011011001110111011010101010100011111110001101102121212122212111221212222211221212211112222121111221121121112222111112211111111111111111111111", "positions_angstrom": [[1.927, 1.31, 7.418], [6.617, 6.661, 12.017], [3.949, 4.829, 5.647], [0.362, 1.265, 5.297], [1.901, 1.433, 5.785], [4.692, 8.739, 5.163], [4.505, 1.216, 11.796], [2.369, 4.428, 5.777], [2.004, 0.745, 15.56], [0.579, 6.617, 7.221], [0.936, 5.017, 11.669], [2.589, 4.849, 11.725], [9.398, 4.539, 6.998], [5.057, 4.369, 7.848], [8.849, 8.543, 5.843], [2.846, 0.21, 5.271], [1.088, 9.211, 11.682], [0.757, 1.27, 8.535], [10.086, 7.746, 5.122], [2.122, 8.178, 5.642], [9.846, 1.572, 12.374], [8.913, 6.007, 11.274], [7.41, 8.107, 5.21], [7.438, 3.297, 8.223], [5.382, 2.836, 9.943], [5.612, 6.641, 6.457], [4.693, 7.938, 9.372], [3.384, 6.049, 10.93], [5.364, 5.053, 6.417], [9.109, 3.635, 11.061], [4.53, 2.724, 11.337], [6.166, 9.104, 7.281], [8.04, 3.655, 6.746], [7.673, 2.296, 13.559], [0.01, 5.093, 9.3], [8.677, 8.422, 8.973], [9.86, 1.13, 7.73], [2.356, 9.039, 12.654], [5.333, 3.482, 12.597], [0.166, 2.094, 9.839], [2.357, 2.89, 5.224], [8.101, 9.823, 9.43], [7.401, 6.349, 10.657], [6.804, 4.389, 5.936], [9.373, 2.024, 10.88], [1.598, 4.3, 7.233], [2.134, 7.953, 9.688], [5.981, 8.136, 5.973], [7.869, 1.435, 10.564], [1.528, 5.65, 5.022], [9.295, 2.312, 13.756], [9.491, 1.085, 6.143], [6.129, 3.883, 9.002], [8.904, 10.156, 5.691], [3.611, 9.394, 7.469], [0.962, 7.053, 5.704], [3.106, 3.476, 11.045], [10.07, 8.205, 9.76], [7.57, 7.343, 9.442], [1.109, 10.343, 9.265], [6.713, 4.995, 10.07], [6.953, 0.02, 10.35], [3.516, 7.58, 10.425], [8.875, 8.168, 7.417], [4.966, 9.235, 8.36], [0.256, 5.11, 7.736], [3.661, 8.518, 11.799], [10.066, 4.941, 10.822], [3.306, 9.262, 5.869], [0.946, 8.973, 10.067], [5.591, 10.386, 9.388], [8.444, 2.309, 5.923], [2.496, 6.631, 23.916], [2.436, 0.257, 20.328], [2.491, 1.382, 23.919], [9.486, 5.94, 20.16], [5.993, 9.071, 23.974], [6.891, 2.437, 19.1], [4.24, 1.421, 21.964], [1.0, 3.21, 19.484], [9.494, 5.26, 22.444], [4.244, 2.675, 23.548], [0.745, 7.923, 23.546], [0.701, 1.298, 19.749], [7.742, 7.924, 23.546], [0.368, 8.367, 18.823], [2.279, 4.311, 18.478], [3.725, 2.8, 18.741], [7.743, 1.424, 21.963], [0.744, 2.673, 23.547], [0.095, 0.699, 16.664], [2.494, 9.072, 23.978], [8.566, 7.33, 17.524], [0.745, 4.145, 22.158], [0.74, 1.423, 21.962], [2.494, 3.823, 23.976], [9.492, 6.628, 23.916], [7.741, 6.674, 21.961], [10.274, 6.046, 15.657], [0.764, 6.812, 19.903], [5.992, 6.63, 23.916], [9.494, 3.819, 23.969], [3.333, 8.217, 19.494], [2.496, 0.01, 22.449], [7.8, 9.088, 16.317], [5.993, 1.382, 23.919], [5.993, 5.26, 22.445], [6.501, 4.955, 14.628], [5.975, 10.459, 20.312], [5.628, 3.761, 18.467], [3.461, 1.731, 17.025], [7.743, 9.397, 22.158], [5.994, 0.01, 22.448], [9.494, 9.068, 23.969], [5.994, 3.822, 23.973], [7.585, 6.365, 19.41], [4.241, 6.672, 21.959], [2.035, 8.225, 16.208], [7.17, 5.065, 17.903], [1.654, 1.001, 17.927], [6.026, 5.184, 20.24], [4.243, 4.145, 22.159], [4.243, 7.922, 23.546], [7.357, 10.092, 17.891], [9.595, 1.322, 18.188], [7.744, 2.675, 23.547], [4.136, 10.016, 19.576], [0.203, 7.55, 17.008], [4.244, 9.395, 22.159], [2.464, 5.579, 20.272], [7.715, 0.724, 19.477], [4.408, 6.611, 19.808], [9.495, 0.01, 22.446], [0.747, 9.396, 22.16], [2.494, 5.26, 22.446], [7.743, 4.146, 22.157], [9.509, 0.259, 20.386], [7.379, 7.487, 15.103], [2.231, 3.577, 16.476], [1.032, 5.941, 18.065], [2.676, 10.486, 13.321], [9.494, 1.378, 23.919], [0.742, 6.671, 21.962], [4.326, 0.149, 17.747], [9.814, 9.378, 16.215], [5.109, 3.084, 16.599], [6.126, 8.229, 13.531], [4.263, 8.172, 14.813], [1.719, 2.381, 13.657], [7.341, 4.382, 12.778], [2.036, 7.885, 13.771], [2.861, 4.83, 13.299], [6.67, 9.94, 11.853], [8.1, 5.676, 16.01], [4.489, 4.262, 14.832], [2.53, 1.262, 14.211], [2.892, 7.584, 15.117], [4.151, 5.348, 18.269], [9.539, 3.94, 13.862], [6.095, 7.642, 19.355], [5.944, 1.045, 13.418], [2.973, 6.085, 15.389], [3.974, 1.734, 14.633], [9.807, 1.642, 15.113], [1.115, 4.537, 14.75], [6.739, 9.986, 14.784]]}, "structure_after_r2SCAN": {"cell_angstrom": [10.5, 10.5, 29.0], "elements": "O O O O Si O O Si O O O Si O O Si O O Si O O O O O O O O O O Si O Si O Si O O Si O Si O O O O Si O Si O O Si O O Si Si Si O O Si O O O O O Si Si O Si Si O Si Si Si O O O O O O O O O O Hf Hf Hf Hf Hf O Hf O O Hf Hf O O O O O O O O Hf O O O Hf Hf O Hf O O Hf Hf O Hf O O Hf O O O O O O Hf O O Hf Hf Hf O O Hf Hf Hf O Hf O O O O O O O O O O O Sm O O Sm O O O Sm Sm P P O O O Sm O O O Sm O", "tags": "0100001010110000100011001011011001110111011010101010100011111110001101102121212122212111221212222211221212211112222121111221121121112222111112211111111111111111111111", "positions_angstrom": [[1.927, 1.31, 7.418], [6.542, 6.701, 11.877], [3.949, 4.829, 5.647], [0.362, 1.265, 5.297], [1.901, 1.433, 5.785], [4.692, 8.739, 5.163], [4.38, 1.148, 11.669], [2.369, 4.428, 5.777], [1.877, 0.749, 15.444], [0.579, 6.617, 7.221], [0.9, 5.026, 11.657], [2.564, 4.842, 11.638], [9.398, 4.539, 6.998], [5.057, 4.369, 7.848], [8.849, 8.543, 5.843], [2.846, 0.21, 5.271], [1.046, 9.214, 11.628], [0.757, 1.27, 8.535], [10.086, 7.746, 5.122], [2.122, 8.178, 5.642], [9.788, 1.612, 12.358], [8.875, 6.025, 11.201], [7.41, 8.107, 5.21], [7.438, 3.297, 8.223], [5.348, 2.804, 9.904], [5.612, 6.641, 6.457], [4.683, 7.937, 9.349], [3.347, 6.013, 10.791], [5.364, 5.053, 6.417], [9.094, 3.642, 10.966], [4.424, 2.665, 11.261], [6.166, 9.104, 7.281], [8.04, 3.655, 6.746], [7.607, 2.296, 13.55], [0.033, 5.104, 9.291], [8.658, 8.417, 8.964], [9.86, 1.13, 7.73], [2.308, 9.037, 12.608], [5.209, 3.396, 12.526], [0.188, 2.084, 9.84], [2.357, 2.89, 5.224], [8.086, 9.818, 9.41], [7.368, 6.357, 10.571], [6.804, 4.389, 5.936], [9.362, 2.034, 10.849], [1.598, 4.3, 7.233], [2.108, 7.95, 9.619], [5.981, 8.136, 5.973], [7.865, 1.447, 10.506], [1.528, 5.65, 5.022], [9.219, 2.379, 13.719], [9.491, 1.085, 6.143], [6.112, 3.852, 8.992], [8.904, 10.156, 5.691], [3.611, 9.394, 7.469], [0.962, 7.053, 5.704], [3.025, 3.459, 10.935], [10.042, 8.184, 9.745], [7.54, 7.316, 9.335], [1.072, 10.313, 9.206], [6.686, 4.975, 10.039], [6.941, 0.033, 10.322], [3.479, 7.562, 10.371], [8.875, 8.168, 7.417], [4.966, 9.235, 8.36], [0.256, 5.11, 7.736], [3.595, 8.468, 11.755], [10.038, 4.956, 10.8], [3.306, 9.262, 5.869], [0.922, 8.956, 10.026], [5.585, 10.404, 9.348], [8.444, 2.309, 5.923], [2.489, 6.64, 23.784], [2.427, 0.262, 20.192], [2.485, 1.391, 23.787], [9.481, 5.937, 20.046], [5.986, 9.08, 23.842], [6.894, 2.471, 19.056], [4.234, 1.43, 21.832], [0.975, 3.233, 19.341], [9.487, 5.269, 22.312], [4.237, 2.684, 23.416], [0.738, 7.932, 23.414], [0.697, 1.322, 19.652], [7.736, 7.933, 23.414], [0.341, 8.387, 18.754], [2.259, 4.336, 18.367], [3.689, 2.803, 18.641], [7.736, 1.433, 21.832], [0.737, 2.682, 23.415], [0.025, 0.742, 16.601], [2.487, 9.081, 23.846], [8.552, 7.319, 17.481], [0.738, 4.154, 22.026], [0.733, 1.432, 21.83], [2.487, 3.832, 23.844], [9.485, 6.637, 23.784], [7.734, 6.683, 21.83], [10.27, 6.149, 15.531], [0.758, 6.815, 19.791], [5.985, 6.64, 23.784], [9.487, 3.828, 23.838], [3.294, 8.198, 19.396], [2.489, 0.019, 22.317], [7.756, 9.069, 16.329], [5.986, 1.391, 23.787], [5.986, 5.269, 22.313], [6.37, 5.099, 14.48], [5.968, 10.472, 20.199], [5.602, 3.738, 18.412], [3.429, 1.692, 16.956], [7.736, 9.406, 22.026], [5.987, 0.02, 22.317], [9.487, 9.077, 23.838], [5.987, 3.831, 23.841], [7.568, 6.361, 19.331], [4.234, 6.681, 21.827], [1.951, 8.329, 16.164], [7.129, 5.051, 17.833], [1.606, 1.006, 17.811], [5.987, 5.183, 20.13], [4.236, 4.154, 22.027], [4.236, 7.931, 23.414], [7.356, 10.124, 17.861], [9.557, 1.409, 18.11], [7.737, 2.684, 23.415], [4.125, 9.985, 19.504], [0.137, 7.594, 16.944], [4.237, 9.404, 22.028], [2.464, 5.568, 20.131], [7.713, 0.762, 19.444], [4.389, 6.603, 19.672], [9.488, 0.019, 22.315], [0.74, 9.405, 22.028], [2.487, 5.269, 22.314], [7.736, 4.156, 22.025], [9.525, 0.248, 20.258], [7.371, 7.466, 15.095], [2.27, 3.599, 16.353], [0.991, 5.953, 17.941], [2.668, 10.468, 13.261], [9.487, 1.387, 23.787], [0.736, 6.68, 21.83], [4.273, 0.111, 17.664], [9.744, 9.419, 16.152], [5.158, 2.978, 16.545], [6.061, 8.163, 13.545], [4.15, 8.255, 14.798], [1.718, 2.37, 13.488], [7.213, 4.388, 12.638], [1.937, 7.915, 13.731], [2.88, 4.894, 13.19], [6.654, 9.948, 11.8], [8.107, 5.569, 15.914], [4.382, 4.31, 14.905], [2.462, 1.258, 14.132], [2.785, 7.658, 15.088], [4.147, 5.35, 18.101], [9.408, 4.018, 13.752], [6.073, 7.635, 19.23], [5.84, 1.02, 13.42], [2.863, 6.162, 15.346], [3.887, 1.712, 14.614], [9.815, 1.831, 15.09], [1.056, 4.573, 14.63], [6.721, 9.962, 14.791]]}, "notes_on_the_results": {"known_limit": "Where our DFT code holds a lanthanide's 4f shell in the core, it uses pslibrary's PAW files with an added f projector. That projector was set by agreement with VASP, so a repeat in VASP isn't wholly independent. "}, "run_times": ["melt and quench of 2 cells with the learned potential PET-MAD, 64 runs (166 atoms): 2,978 to 6,451 s each on 4 vCPUs (AMD EPYC, Intel Xeon).", "r²SCAN relaxation in our DFT code, 128 runs (166 atoms): 169 to 1,270 s each on 16 vCPUs (AMD EPYC, Intel Xeon).", "HSE06 single point in our DFT code, 3 runs (166 atoms): 434 to 578 s each on 16 vCPUs (AMD EPYC)."]}